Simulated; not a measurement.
{"formula": "HfGeO4", "space_group": "I4_1/amd", "property": "phonon spectrum", "method": {"name": "harmonic phonons by finite displacements in r²SCAN", "program": "The DFT code for the forces and phonopy 4.13 for the interpolation, with our own scripts for the force constants and sums", "known_error": "In our tests of r²SCAN on insulators without moments, the highest optical frequency at Γ, without any longitudinal shift, was typically 1.3% from the measured one (91 crystals) and the entropy at 298 K 1.2% (62), with nine in ten within about 6 and 4%, but one soft polar mode was 30% too low."}, "notes": ["The force constants are from frozen waves at 4 distinct wavevectors, on a superlattice that is at least 11 Å across.", "The LO–TO splitting is from Born charges and ε∞ found by perturbation theory with r²SCAN.", "The sums over the modes are given whether or not the crystal survives to each temperature, and leave out anharmonicity and thermal expansion.", "An instability between the calculated wavevectors could be missed, as could a weak one to a uniform strain.", "The Debye temperature is that of a Debye spectrum with the same mean frequency, and can lie far from the usual one, which rests on the sound waves.", "The dispersion's lines are in the reciprocal axes of the conventional cell, and run from Γ up to the wave that doubles the primitive cell. A point with * is interpolated, which is least sure for the lowest branches, and can make a real mode imaginary. At ζ = 0 the longitudinal modes have their shift for that direction.", "Wavevectors q are in the reciprocal axes of the conventional cell.", "The values leave out spin–orbit coupling.", "The remaining notes are on the crystal's structure and ground state.", "The gap in r²SCAN is typically 20 to 30% too narrow, by our tests."], "caution": "The crystal's structure or ground state is in some doubt; see the notes after the results.", "values": {"has_imaginary_modes": false, "highest_frequency_cm-1": 953, "optical_frequencies_at_gamma_cm-1": [115, 137, 137, 138, 184, 184, 208, 219, 219, 220, 248, 266, 266, 276, 276, 301, 360, 360, 367, 395, 435, 435, 435, 530, 535, 717, 717, 796, 796, 830, 888, 893, 921], "frequencies_at_zone_boundary_cm-1": {"q = (0, 0, 1)": [74, 74, 124, 124, 134, 134, 209, 209, 214, 214, 245, 245, 254, 254, 269, 269, 276, 276, 314, 314, 336, 336, 445, 445, 476, 476, 497, 497, 716, 716, 798, 798, 884, 884, 926, 926], "q = (1/2, 0, 1/2)": [82, 115, 120, 125, 146, 161, 169, 181, 190, 193, 213, 236, 252, 268, 272, 282, 284, 297, 313, 315, 356, 385, 387, 419, 439, 483, 529, 556, 717, 790, 796, 808, 852, 884, 891, 938], "q = (1/2, 1/2, 0)": [98, 98, 128, 128, 166, 166, 193, 193, 206, 206, 211, 211, 233, 233, 268, 268, 290, 290, 321, 321, 359, 359, 420, 420, 489, 489, 506, 506, 764, 764, 863, 863, 867, 867, 885, 885]}, "dispersion_cm-1": {"(ζ, 0, 0)": {"ζ = 0": [0, 0, 0, 115, 137, 137, 138, 184, 184, 208, 219, 220, 239, 248, 266, 276, 276, 301, 337, 360, 367, 395, 409, 435, 435, 435, 530, 535, 717, 796, 796, 830, 865, 888, 893, 921], "ζ = 1/2*": [58, 82, 120, 125, 146, 153, 172, 193, 208, 214, 214, 223, 240, 257, 264, 271, 282, 282, 309, 338, 347, 368, 421, 443, 458, 480, 514, 516, 717, 779, 797, 853, 876, 886, 888, 918], "ζ = 1": [74, 74, 124, 124, 134, 134, 209, 209, 214, 214, 245, 245, 254, 254, 269, 269, 276, 276, 314, 314, 336, 336, 445, 445, 476, 476, 497, 497, 716, 716, 798, 798, 884, 884, 926, 926]}, "(ζ, ζ, 0)": {"ζ = 0": [0, 0, 0, 115, 137, 137, 138, 184, 184, 208, 219, 220, 239, 248, 266, 276, 276, 301, 337, 360, 367, 395, 409, 435, 435, 435, 530, 535, 717, 796, 796, 830, 865, 888, 893, 921], "ζ = 1/4*": [61, 76, 105, 123, 125, 152, 158, 194, 196, 216, 216, 217, 228, 256, 264, 271, 272, 305, 321, 350, 350, 394, 399, 433, 445, 476, 522, 524, 732, 789, 822, 840, 867, 884, 885, 912], "ζ = 1/2": [98, 98, 128, 128, 166, 166, 193, 193, 206, 206, 211, 211, 233, 233, 268, 268, 290, 290, 321, 321, 359, 359, 420, 420, 489, 489, 506, 506, 764, 764, 863, 863, 867, 867, 885, 885]}, "(0, 0, ζ)": {"ζ = 0": [0, 0, 0, 115, 137, 137, 138, 184, 184, 208, 219, 219, 220, 266, 266, 276, 276, 301, 322, 360, 360, 367, 395, 435, 435, 530, 535, 537, 717, 717, 796, 796, 888, 893, 906, 921], "ζ = 1/2*": [79, 79, 116, 116, 152, 156, 162, 162, 165, 226, 236, 238, 238, 254, 255, 255, 292, 300, 300, 339, 388, 388, 402, 413, 413, 489, 528, 560, 717, 717, 796, 796, 865, 876, 903, 952], "ζ = 1": [74, 74, 124, 124, 134, 134, 209, 209, 214, 214, 245, 245, 254, 254, 269, 269, 276, 276, 314, 314, 336, 336, 445, 445, 476, 476, 497, 497, 716, 716, 798, 798, 884, 884, 926, 926]}}, "density_of_states": {"bin_width_cm-1": 50, "percent_of_modes": [0, 3, 10, 11, 11, 14, 6, 6, 6, 4, 5, 1, 0, 0, 3, 4, 4, 8, 3, 0]}, "mean_frequency_cm-1": 401, "mean_frequency_by_element_cm-1": {"Hf": 162, "Ge": 317, "O": 481}, "debye_temperature_of_the_mean_frequency_K": 769, "widest_gap_cm-1": 153, "branch_groups": [{"branches": 28, "range_cm-1": [0, 563], "kinetic_energy_percent": {"O": 60, "Hf": 21, "Ge": 19}}, {"branches": 8, "range_cm-1": [716, 953], "kinetic_energy_percent": {"O": 91}}], "zero_point_energy_meV_per_atom": 74.5, "vibrational_free_energy_meV_per_atom": {"50 K": 74, "100 K": 73, "200 K": 65, "298 K": 50, "600 K": -32, "1000 K": -194}, "vibrational_entropy_J_per_K_mol_atoms": {"50 K": 0.9, "100 K": 4.1, "200 K": 11.7, "298 K": 18.2, "600 K": 32.6, "1000 K": 44.6}, "isochoric_heat_capacity_J_per_K_mol_atoms": {"50 K": 2.3, "100 K": 7.5, "200 K": 14.4, "298 K": 18.1, "600 K": 22.6, "1000 K": 24.0}, "isochoric_specific_heat_at_298_K_J_per_g_K": 0.345, "mean_on_site_force_constant_N_per_m": {"Hf": 350, "Ge": 613, "O": 281}, "rms_displacement_along_one_axis_at_298_K_Å": {"Hf": 0.053, "Ge": 0.055, "O": 0.079}, "rms_displacement_along_one_axis_at_0_K_Å": {"Hf": 0.027, "Ge": 0.032, "O": 0.055}, "rms_displacement_by_axis_at_298_K_Å": {"Hf": {"c": 0.053, "perpendicular to c": 0.054}, "Ge": {"c": 0.046, "perpendicular to c": 0.059}, "O": {"c": 0.066, "perpendicular to c": 0.084}}}, "structure": {"origin_choice": 2, "cell": {"a": 6.671, "c": 6.258}, "sites": [["Hf", "4a", 0, 0.75, 0.125], ["Ge", "4b", 0, 0.25, 0.375], ["O", "16h", 0, 0.0624, 0.1814]], "relaxed_in": "r²SCAN", "starting_structure": "a calculated one from the Open Quantum Materials Database"}, "ground_state": {"method": "r²SCAN", "program": "dft", "energy_above_hull_meV_per_atom": 20, "magnetic_order": "none"}, "notes_on_the_results": {"notes": ["The optical frequencies at Γ are without the shift of the longitudinal modes, which takes none above the highest.", "The zone's boundary is listed only where a wave doubles the cell. The softest mode there has 67% of its kinetic energy on Hf, 23% on Ge and 10% on O, and moves the atoms mostly perpendicular to c.", "The remaining notes are on the crystal's structure and ground state.", "The crystal lies 20 meV per atom above another structure of this formula, a measured one (COD 1001684) in space group I4_1/a."]}, "run_times": {"this_property": ["r²SCAN single point, 28 runs: from 9 s (12 atoms, 4×4×4 k-mesh) to 46 s (24 atoms, 32 k-points) on 4 vCPUs (AMD EPYC), summing to 15 min.", "r²SCAN DFPT permittivity and Born charges with their ground state (12 atoms, 4×4×4 k-mesh, further k-points of its own for the field's response): 19 s on 4 vCPUs (AMD EPYC).", "phonopy, phonon spectrum and thermal properties from given force constants (12 atoms): 4 s on 4 vCPUs (Intel Xeon).", "phonopy, phonon density of states from given force constants (12 atoms): 3 s on 4 vCPUs (Intel Xeon).", "phonopy, phonon dispersion from given force constants (12 atoms): 2 s on 4 vCPUs (Intel Xeon).", "Together these used 61 vCPU-minutes."]}}